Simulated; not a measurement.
{"formula": "C9H9NO2", "space_group": "P-1", "property": "orbital make-up of the electronic states", "method": {"name": "r²SCAN+rVV10, with Löwdin's projections of the states", "program": "our DFT code", "known_error": "In our tests on 61 crystals, our DFT code and VASP agreed within 0.05 eV on a centre and 1 point on a share nine times in ten, but another choice of orbitals often changes a share by 10 to 60% of itself, and typically moves a centre by 0.1 eV, or by 0.3 for an early metal's d and 0.7 for a metal's p."}, "notes": ["Our DFT code projects the states on free atoms' orbitals, made orthogonal by Löwdin's method, and our own script averages over energy, so counts and shares are approximate.", "A shell's centre is the mean energy of the middle 80% of its filled states, over all its element's atoms, and its marks are the means around their 10% and 90% points. Its count includes its share of the bonds, so a formally empty shell has one too.", "What a shell has below the lowest energy that is counted, as in the 2s bands of N, O and F, is left out, so its count can be short.", "Energies are from the valence-band top, and states are counted down to −12 eV. A shell may have gaps between its marks, so its centre is a mean and needn't be a level. Weight in a distant band can pull a mark far out, and the centre too.", "The shares of the highest filled and the lowest empty state are means over any states that are degenerate with them. Those within 0.3 eV can differ, since a flatter band nearby can outweigh that state.", "The rest of the states lies in shells that aren't named, such as most elements' outer s, or in no orbital, as between the atoms.", "The remaining notes are on the crystal's structure and ground state.", "In a crystal of molecules, the gap in r²SCAN+rVV10 was typically 35 to 45% narrower than by G₀W₀ in our tests."], "values": {"filled_shells": {"C 2p": {"electrons_per_atom": 2.7, "centre_eV": -4.38, "lower_mark_eV": -8.9, "upper_mark_eV": -0.6}, "H 1s": {"electrons_per_atom": 0.6, "centre_eV": -5.33, "lower_mark_eV": -9.2, "upper_mark_eV": -2.6}, "O 2p": {"electrons_per_atom": 4.6, "centre_eV": -2.65, "lower_mark_eV": -6.3, "upper_mark_eV": -0.1}, "N 2p": {"electrons_per_atom": 4.2, "centre_eV": -4.92, "lower_mark_eV": -9.2, "upper_mark_eV": -0.5}}, "shares_within_0.3_eV_of_the_valence_band_top_percent": {"O 2p": 48, "C 2p": 42, "N 2p": 6, "H 1s": 1, "the rest": 3}, "shares_within_0.3_eV_of_the_conduction_band_bottom_percent": {"C 2p": 72, "O 2p": 19, "N 2p": 3, "H 1s": 2, "the rest": 3}, "shares_of_the_highest_filled_state_percent": {"O 2p": 53, "C 2p": 42, "H 1s": 1, "N 2p": 1, "the rest": 3}, "shares_of_the_lowest_empty_state_percent": {"C 2p": 71, "O 2p": 16, "N 2p": 5, "H 1s": 3, "the rest": 5}}, "structure": {"cell": {"a": 7.114, "b": 7.891, "c": 8.151, "alpha": 61.98, "beta": 81.83, "gamma": 65.18}, "sites": [["C", "2i", 0.0221, 0.3952, 0.273], ["C", "2i", 0.066, 0.792, 0.3582], ["C", "2i", 0.1142, 0.0991, 0.5787], ["C", "2i", 0.1569, 0.196, 0.3927], ["C", "2i", 0.1591, 0.4964, 0.6642], ["C", "2i", 0.2018, 0.5913, 0.4782], ["C", "2i", 0.236, 0.797, 0.9088], ["C", "2i", 0.2615, 0.8826, 0.7033], ["C", "2i", 0.2994, 0.284, 0.8035], ["H", "2i", 0.0564, 0.4689, 0.1293], ["H", "2i", 0.1028, 0.8644, 0.215], ["H", "2i", 0.0813, 0.7967, 0.9401], ["H", "2i", 0.252, 0.8983, 0.9577], ["H", "2i", 0.2984, 0.1153, 0.3436], ["H", "2i", 0.3399, 0.512, 0.4236], ["H", "2i", 0.3533, 0.6382, 0.9823], ["H", "2i", 0.4337, 0.9709, 0.1549], ["H", "2i", 0.4996, 0.2159, 0.6103], ["O", "2i", 0.2586, 0.2159, 0.9703], ["O", "2i", 0.4015, 0.7793, 0.6392], ["N", "2i", 0.4679, 0.1715, 0.7459]], "relaxed_in": "r²SCAN+rVV10", "starting_structure": "a measured one from the Crystallography Open Database"}, "ground_state": {"method": "r²SCAN+rVV10", "program": "our DFT code", "energy_above_hull_meV_per_atom": 154, "magnetic_order": "none"}, "notes_on_the_results": {"notes": ["The remaining notes are on the crystal's structure and ground state.", "Its volume ends 5% smaller than in the measured structure from which it began. The calculation leaves out thermal and zero-point expansion."]}, "run_times": {"this_property": ["Our DFT code, r²SCAN+rVV10 single point with density of states (42 atoms, 4×4×4 k-mesh, 648-point k-mesh for the density of states): 63 s on 16 vCPUs (AMD EPYC)."]}}